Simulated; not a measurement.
{"formula": "Fe6O7F5", "space_group": "C2", "property": "Bader charges", "method": {"name": "r²SCAN+U (U = 2.5 eV on Fe), with Bader's analysis of the density", "program": "our DFT code", "known_error": "In our tests on over 100 crystals, our DFT code's and VASP's mean charges of an element differed by 0.01 e in the median, and by about 0.3 e at most, in perchlorates, where our DFT code's match a calculation with all the electrons."}, "notes": ["Sites are numbered by element in the order of the structure's list, and are given only where an element's atoms differ by 0.05 e or more.", "A Bader charge is not an oxidation state: in a salt it's usually smaller, and in an alloy it also counts how the atoms share the space.", "Our own script averages the atoms' charges, and gives any maximum of the density on a bond between two like atoms of a non-metal or metalloid to those atoms.", "The remaining notes are on the crystal's structure and ground state.", "In our tests on oxides, the gap in r²SCAN with a U missed measured ones by 0.5 eV on average, and was about as often too wide as too narrow.", "r²SCAN+U can choose the wrong magnetic order, or give one to a crystal that really has none."], "structure": {"cell": {"a": 9.09, "b": 6.402, "c": 7.495, "beta": 115.72}, "sites": [["Fe", "2a", 0, 0, 0], ["Fe", "2b", 0, 0.0325, 0.5], ["Fe", "4c", 0.1599, 0.5352, 0.6804], ["Fe", "4c", 0.1893, 0.539, 0.1497], ["O", "2a", 0, 0.7109, 0], ["O", "4c", 0.1515, 0.228, 0.6583], ["O", "4c", 0.1524, 0.8397, 0.6598], ["O", "4c", 0.227, 0.0282, 0.0395], ["F", "2a", 0, 0.3232, 0], ["F", "4c", 0.074, 0.5312, 0.3737], ["F", "4c", 0.1082, 0.0323, 0.2992]], "relaxed_in": "r²SCAN+U (U = 2.5 eV on Fe)", "starting_structure": "a calculated one from the Materials Project"}, "values": {"mean_charges_e": {"Fe": 1.99, "O": -1.15, "F": -0.78}, "charges_of_unlike_sites_e": {"O1": -1.2, "O2": -1.11, "O3": -1.12, "O4": -1.2}, "mean_basin_volumes_Å3": {"Fe": 7.6, "O": 12.8, "F": 12.2}}, "ground_state": {"method": "r²SCAN+U", "program": "our DFT code", "energy_above_hull_meV_per_atom": 48, "magnetic_order": "ferrimagnetic"}, "run_times": {"this_property": ["Our DFT code, r²SCAN+U single point with Bader charges (18 atoms, 192 k-points, spin-polarised): 54 s on 16 vCPUs (AMD EPYC)."]}}